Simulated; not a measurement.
{"material": "amorphous Ge₁₉Se₄₄Te₃₇", "family": "infrared chalcogenide glasses", "design": {"base": "Se", "second": "Te", "second_percent": 37, "third": "Ge", "third_percent": 19, "fourth": null, "fourth_percent": 0}, "nominal_atomic_percent": {"Ge": 19.0, "Se": 44.0, "Te": 37.0}, "method": "One cell of this glass, which learned potentials quenched from the melt and DFT then relaxed. One cell's values scatter about the glass's. The melts were cooled under a load, which was chosen to bring six trial glasses near their measured densities. So fast a quench leaves more disorder than a real glass has, and the composition may really crystallise or unmix. VASP then calculated the cells in r²SCAN+rVV10 at one k-point, without spin. A cell counts as relaxed if no force is over 0.15 eV/Å. A learned potential proposes how the ions follow a strain or a field, and directions in which it slides are pinned. That can leave one cell's modulus a fifth too high. The moduli are Voigt's averages, an upper bound. Neighbours are counted within 0.4 Å of the sum of their covalent radii but not across four-membered rings, and their means are over the atoms. The mean bond length averages each kind of bond's median. The formation energy is from the elements' crystals and molecules, whose runs had their own cutoff and k-meshes, with no correction. The electrons' responses are plain r²SCAN's. The spectrum is of independent electrons on a finer mesh, with the empty bands raised by HSE06's shift. Tauc's line is fitted where α is 100,000 to 400,000 per cm. The index is at 1550 nm, from that spectrum alone. The index leaves out the defects' absorption, below the Tauc gap or under 0.25 eV in r²SCAN. A nearly gapless cell's index can be a fifth from the others'.", "check_against_measurements": {"summary": "Against measurements on chalcogenide films and glasses, this method's mean error, and its root-mean-square error in a change, were: density 3% low and 4% (32 cases, and 1 with no value); Young's modulus 14% low and 20% (32 cases); index 7% high and 11% (18 cases); dielectric constant κ 4% high and 24% (8 cases, and 2 with no value); Tauc gap 22% low and 29% (27 cases). Over amorphous materials of all sorts, they were 1% high and 2% for 50 bond lengths, and 1% high and 13% for 53 coordination numbers. Between like materials the Tauc gap did no better than predicting no change. There were too few cases to judge dielectric constant κ. No formation energy or thermal conductivity was compared.", "properties": {"density": {"bar": "met", "least_change_taken_as_resolved": "10%"}, "Young's modulus": {"bar": "missed, with an error in a change of 20%, against a bar of 13% and 44% for predicting no change", "least_change_taken_as_resolved": "22%"}, "refractive index": {"bar": "missed, with an error in a change of 11%, against a bar of 3.5% and 22% for predicting no change", "least_change_taken_as_resolved": "13%"}, "mean bond length": {"bar": "missed, with an error in a change of 2.7% among films, against a bar of 2% and 22% for predicting no change", "least_change_taken_as_resolved": "4%"}, "mean coordination number": {"bar": "missed, with an error in a change of 13% (15% among films), against a bar of 10% and 69% for predicting no change", "least_change_taken_as_resolved": "17%"}}, "failed": {"Tauc gap, between like materials": "an error in a change of 29%, against a bar of 9% and 24% for predicting no change"}}, "atoms_in_the_cell": {"Ge": 19, "Se": 44, "Te": 37}, "density_g_per_cm3": 4.859, "youngs_modulus_gpa": 18.129, "mean_coordination": 2.46, "mean_bond_length_angstrom": 2.53, "formation_energy_ev_per_atom": -0.061, "static_dielectric_constant": 15.443, "refractive_index": 3.313, "tauc_gap_ev": 0.954, "bulk_modulus_gpa": 14.687, "shear_modulus_gpa": 7.004, "electronic_dielectric_constant": 9.864, "hse06_gap_between_levels_at_gamma_ev": 1.003, "failures": [], "structure_from_the_learned_potential": {"cubic_cell_side_angstrom": 14.88, "positions_angstrom": {"Ge": [[6.774, 1.741, 4.66], [3.85, 0.456, 3.099], [8.811, 13.611, 11.366], [1.624, 3.335, 14.529], [3.968, 0.677, 14.199], [4.281, 0.44, 6.773], [13.789, 14.22, 6.715], [12.602, 8.984, 10.401], [2.798, 10.554, 13.262], [1.198, 0.713, 5.324], [3.635, 0.387, 10.467], [9.255, 1.649, 2.988], [4.343, 6.861, 6.383], [2.809, 3.288, 10.574], [1.332, 7.74, 4.425], [0.296, 5.067, 2.448], [10.875, 11.404, 9.314], [9.642, 0.194, 14.448], [12.433, 1.593, 9.373]], "Se": [[13.678, 14.441, 9.051], [2.578, 9.71, 4.565], [10.265, 1.175, 8.468], [4.378, 14.058, 12.391], [0.225, 7.44, 2.321], [3.216, 4.306, 12.925], [5.019, 10.514, 10.675], [14.773, 4.49, 4.736], [12.071, 12.987, 5.613], [13.508, 3.71, 1.37], [4.934, 2.356, 10.098], [10.205, 9.41, 10.443], [14.272, 3.986, 14.037], [4.532, 5.271, 8.158], [13.883, 1.484, 5.734], [1.027, 13.363, 6.112], [11.531, 1.58, 3.427], [6.362, 1.572, 6.981], [6.762, 4.959, 11.59], [13.374, 7.077, 9.317], [6.571, 6.696, 5.481], [2.64, 2.112, 6.561], [8.677, 0.85, 12.398], [3.752, 13.804, 8.565], [1.507, 0.744, 2.973], [9.509, 11.675, 7.415], [14.6, 7.815, 6.24], [8.367, 3.449, 4.253], [7.681, 12.101, 12.837], [12.618, 2.036, 11.635], [2.434, 4.379, 1.604], [11.073, 13.093, 10.979], [2.842, 5.888, 4.807], [4.947, 2.525, 3.375], [4.74, 14.233, 1.168], [7.945, 14.725, 3.826], [13.438, 9.525, 12.561], [13.388, 3.583, 8.455], [1.605, 0.994, 14.426], [4.407, 13.825, 4.883], [4.992, 10.872, 14.197], [8.564, 1.977, 0.731], [1.468, 1.371, 10.693], [13.138, 10.802, 8.909]], "Te": [[4.692, 8.155, 9.792], [9.242, 6.806, 8.802], [1.201, 12.153, 14.571], [7.234, 10.356, 4.162], [0.027, 12.722, 12.148], [10.521, 5.425, 1.662], [12.225, 0.255, 14.512], [7.525, 7.221, 11.167], [7.958, 8.655, 6.376], [4.514, 8.055, 2.35], [9.406, 4.822, 14.076], [13.629, 7.108, 13.41], [7.238, 11.218, 8.801], [9.673, 11.264, 3.506], [5.213, 2.976, 14.024], [2.06, 5.113, 8.885], [7.136, 13.875, 9.47], [10.825, 9.211, 1.751], [8.552, 7.248, 2.585], [13.418, 10.794, 5.484], [9.533, 9.959, 14.232], [12.994, 4.758, 10.751], [6.461, 7.168, 0.688], [2.874, 7.989, 13.77], [14.705, 10.954, 3.015], [12.298, 7.615, 5.205], [10.096, 7.219, 12.871], [3.588, 9.147, 7.25], [1.158, 6.84, 12.014], [12.067, 14.159, 2.24], [2.292, 11.352, 10.846], [8.059, 4.572, 7.833], [8.608, 12.665, 0.338], [4.14, 10.798, 1.704], [8.944, 2.895, 9.853], [12.76, 11.232, 1.049], [12.255, 4.797, 4.781]]}}, "structure_relaxed_by_dft": {"cubic_cell_side_angstrom": 14.847, "positions_angstrom": {"Ge": [[6.775, 1.738, 4.714], [3.864, 0.515, 3.107], [8.81, 13.574, 11.335], [1.64, 3.39, 14.506], [3.942, 0.651, 14.203], [4.249, 0.443, 6.79], [13.766, 14.205, 6.644], [12.59, 8.954, 10.356], [2.742, 10.526, 13.216], [1.209, 0.768, 5.295], [3.615, 0.36, 10.492], [9.222, 1.623, 2.993], [4.355, 6.87, 6.372], [2.822, 3.282, 10.582], [1.289, 7.75, 4.475], [0.253, 5.097, 2.46], [10.855, 11.367, 9.233], [9.482, 0.214, 14.438], [12.506, 1.557, 9.292]], "Se": [[13.783, 14.398, 8.985], [2.588, 9.727, 4.64], [10.394, 1.113, 8.266], [4.355, 13.978, 12.407], [0.192, 7.494, 2.351], [3.264, 4.349, 12.91], [5.007, 10.459, 10.727], [14.669, 4.499, 4.752], [12.032, 12.945, 5.607], [13.522, 3.643, 1.377], [4.932, 2.332, 10.095], [10.185, 9.414, 10.415], [14.234, 4.01, 13.999], [4.571, 5.312, 8.202], [13.859, 1.539, 5.703], [1.016, 13.332, 5.971], [11.498, 1.519, 3.443], [6.342, 1.56, 7.03], [6.777, 5.014, 11.478], [13.287, 7.019, 9.305], [6.548, 6.627, 5.427], [2.651, 2.154, 6.554], [8.584, 0.853, 12.355], [3.656, 13.763, 8.577], [1.525, 0.842, 2.947], [9.444, 11.566, 7.332], [14.543, 7.757, 6.316], [8.392, 3.424, 4.306], [7.666, 12.044, 12.783], [12.58, 1.952, 11.576], [2.416, 4.457, 1.615], [11.069, 13.11, 10.868], [2.809, 5.888, 4.842], [4.969, 2.578, 3.432], [4.801, 14.247, 1.202], [7.91, 14.666, 3.867], [13.425, 9.492, 12.521], [13.453, 3.592, 8.472], [1.601, 1.032, 14.437], [4.387, 13.817, 4.882], [4.958, 10.824, 14.164], [8.404, 1.988, 0.78], [1.457, 1.373, 10.76], [13.136, 10.77, 8.875]], "Te": [[4.677, 8.113, 9.834], [9.306, 6.793, 8.769], [1.23, 12.242, 14.551], [7.24, 10.295, 4.063], [0.051, 12.786, 12.112], [10.467, 5.318, 1.604], [12.073, 0.262, 14.476], [7.38, 7.303, 10.906], [7.931, 8.615, 6.28], [4.492, 8.0, 2.311], [9.115, 4.938, 14.022], [13.573, 7.095, 13.426], [7.226, 11.171, 8.744], [9.72, 11.133, 3.428], [5.205, 2.926, 14.017], [2.094, 5.138, 8.913], [7.135, 13.819, 9.442], [10.855, 9.107, 1.764], [8.554, 7.134, 2.62], [13.413, 10.785, 5.446], [9.463, 9.78, 14.176], [12.951, 4.664, 10.809], [6.44, 6.968, 0.733], [2.839, 7.964, 13.729], [14.728, 11.011, 2.986], [12.286, 7.709, 5.192], [10.148, 7.274, 12.979], [3.608, 9.2, 7.169], [1.104, 6.733, 12.003], [12.01, 14.095, 2.201], [2.252, 11.361, 10.786], [8.091, 4.546, 7.834], [8.486, 12.664, 0.317], [4.167, 10.752, 1.724], [9.039, 2.738, 9.688], [12.81, 11.126, 0.988], [12.175, 4.876, 4.801]]}}, "run_times": ["melt and quench on a learned NEP in LAMMPS, and an anneal on PET-MAD-S 1.6, 6 runs (100 atoms): 1,339 to 1,713 s each on 4 vCPUs (AMD EPYC).", "r²SCAN+rVV10 relaxation in VASP, 6 runs (100 atoms): 998 to 3,661 s each on 16 vCPUs (AMD EPYC).", "r²SCAN response to a field in VASP, 2 runs (100 atoms): 1,193 to 3,209 s each on 16 vCPUs (AMD EPYC, Intel Xeon).", "r²SCAN+rVV10 force constants in VASP, 2 runs (100 atoms): 819 to 912 s each on 16 vCPUs (AMD EPYC).", "r²SCAN+rVV10 elastic constants in VASP, 6 runs (100 atoms): 1,019 to 1,653 s each on 16 vCPUs (AMD EPYC).", "HSE06 levels in VASP, 4 runs (100 atoms): 200 to 627 s each on 16 vCPUs (AMD EPYC, Intel Xeon).", "r²SCAN optical spectrum in VASP, 4 runs (100 atoms): 1,043 to 1,578 s each on 16 vCPUs (AMD EPYC).", "r²SCAN response to a field in VASP, with no result, 2 runs: 166 to 12,032 s each on 16 vCPUs (AMD EPYC)."]}